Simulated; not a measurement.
{"formula": "MgPd5Ag4", "space_group": "P4/mmm", "property": "relaxed structure and formation energy", "method": {"name": "r²SCAN", "program": "dft", "known_error": "On alloys and other crystals with few anions or none in our tests, it missed measured formation enthalpies by 0.05 eV per atom and volumes by 1.5% on average. Its competing phases and elements may have used any of our builds. Put on one zero, their energies agreed within 0.13 meV per atom in nine of ten, but about one magnetic run in fifty ended in another state."}, "notes": ["DFT took every step of the relaxation. No distortion of lower symmetry was looked for, except any that an order of spins or orbitals brings, so the crystal may be unstable against one.", "The hull is built from a list of measured and predicted phases of these elements, in the same method. Most of those were relaxed by a learned potential and then loosely by DFT, which in a few left the potential's cell as it was.", "In our tests the cohesive energies of 22 transition metals missed by 0.4 eV per atom on average, and a compound carries its elements' errors in proportion.", "The states at the Fermi level are averaged over about 0.1 eV.", "A label such as Pd1 counts that element's sites, in the structure's order.", "The formation energy is relative to hcp Mg, fcc Pd (ferromagnetic in r²SCAN, unlike the real metal; the moments lower that metal by about 10 meV per Pd atom) and fcc Ag.", "Our list of phases has no other structure of this formula, so none was compared."], "values": {"formation_energy_eV_per_atom": -0.199, "energy_above_hull_meV_per_atom": 35, "cohesive_energy_eV_per_atom": 3.57, "band_gap_eV": 0.0, "states_at_fermi_level_per_eV_per_atom": 0.21, "unenhanced_sommerfeld_coefficient_mJ_per_K2_per_mol_of_atoms": 0.49, "density_g_per_cm3": 10.26, "volume_Å3_per_atom": 15.99, "magnetic_order": "none", "dimensions_of_bonding": 3, "is_polar": false, "nearest_neighbours_Å": {"Mg–Pd": 2.69, "Pd–Ag": 2.75}, "neighbours": {"Mg": "8 Pd at 2.69 Å, 4 Mg at 3.15 Å and 2 Ag at 3.19 Å", "Pd1": "8 Ag at 2.76 Å and 4 Pd at 3.15 Å", "Pd2": "4 Mg at 2.69 Å, 4 Ag at 2.79 Å and 5 Pd (1 at 3.01 and 4 at 3.15 Å)", "Pd3": "8 Ag (4 at 2.75 and 4 at 2.76 Å) and 4 Pd at 3.15 Å", "Ag1": "8 Pd (4 at 2.75 and 4 at 2.79 Å), 5 Ag (4 at 3.15 and 1 at 3.24 Å) and 1 Mg at 3.19 Å", "Ag2": "8 Pd at 2.76 Å and 6 Ag (4 at 3.15, 1 at 3.24 and 1 at 3.25 Å)"}, "lowest_mixture_of_other_formulas": [{"formula": "MgPd3", "space_group": "I4/mmm", "share_of_atoms": 0.4, "formation_energy_eV_per_atom": -0.471, "structure_is_from": "the Materials Project"}, {"formula": "PdAg3", "space_group": "P4/mmm", "share_of_atoms": 0.343, "formation_energy_eV_per_atom": -0.075, "structure_is_by_analogy": true}, {"formula": "Pd4Ag5", "space_group": "C2/m", "share_of_atoms": 0.257, "formation_energy_eV_per_atom": -0.076, "structure_is_from": "Alexandria"}], "energy_above_that_mixture_meV_per_atom": 35}, "structure": {"cell": {"a": 3.15, "c": 16.105}, "sites": [["Mg", "1a", 0, 0, 0], ["Pd", "1d", 0.5, 0.5, 0.5], ["Pd", "2h", 0.5, 0.5, 0.0934], ["Pd", "2h", 0.5, 0.5, 0.2978], ["Ag", "2g", 0, 0, 0.198], ["Ag", "2g", 0, 0, 0.3992]], "relaxed_in": "r²SCAN", "before_relaxation": {"source": "a calculated one from the Alexandria database", "space_group": "P4/mmm", "cell": {"a": 3.077, "c": 17.376}, "sites": [["Mg", "1a", 0, 0, 0], ["Pd", "1d", 0.5, 0.5, 0.5], ["Pd", "2h", 0.5, 0.5, 0.0913], ["Pd", "2h", 0.5, 0.5, 0.2966], ["Ag", "2g", 0, 0, 0.1959], ["Ag", "2g", 0, 0, 0.3984]]}}, "notes_on_the_results": {"notes": ["No lower state came from starting with parallel spins."]}, "run_times": {"relaxation_and_ground_state": ["The learned potential PET-MAD, first guess at the structure, which DFT may not use (10 atoms): 11 s on 4 vCPUs (Intel Xeon).", "r²SCAN single point, 17 runs: from 8 s (10 atoms, 256 k-points, light settings) to 29 s (20 atoms, 98 k-points, spin-polarised, light settings) on 4 vCPUs (AMD EPYC), summing to 4.2 min.", "r²SCAN single point, 3 runs (20 atoms, spin-polarised, light settings): from 15 s (144 k-points) to 18 s (100 k-points) on 16 vCPUs (AMD EPYC), summing to 48 s.", "r²SCAN relaxation, 3 runs (10 atoms): from 8 s (98 k-points, 2 steps) to 26 s (242 k-points, 7 steps) on 4 vCPUs (AMD EPYC), summing to 49 s.", "r²SCAN relaxation, 2 runs (10 atoms): 7 s (256 k-points, 4 steps) and 13 s (576 k-points, 6 steps) on 16 vCPUs (AMD EPYC).", "r²SCAN single point with band energies (10 atoms, 324 k-points, bands at 162 k-points): 12 s on 16 vCPUs (AMD EPYC).", "Together these used 42 vCPU-minutes."]}}